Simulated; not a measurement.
{"formula": "ThCoSn", "space_group": "P-62m", "property": "relaxed structure and formation energy", "method": {"name": "r²SCAN", "program": "our DFT code", "known_error": "On alloys and other crystals with few anions or none in our tests, it missed measured formation enthalpies by 0.05 eV per atom and volumes by 1.5% on average. Its competing phases and elements may have used one too. Put on one zero, their energies agreed within 0.13 meV per atom in nine of ten, but about one magnetic run in fifty ended in another state."}, "notes": ["A learned potential took the relaxation's first steps, and DFT finished it. No distortion of lower symmetry was looked for, except any that an order of spins or orbitals brings, so the crystal may be unstable against one.", "The values with spin–orbit coupling rest on a further run, with no atom moved. All the others leave it out. In our tests on ThN and ThTe, the coupling raised the formation energy by 0.01 eV per atom in our DFT code, but by 0.06 and 0.03 in VASP.", "The hull is built from a list of measured and predicted phases of these elements, in the same method. Most of those were relaxed by a learned potential and then loosely by DFT, which in a few left the potential's cell as it was.", "In our tests the cohesive energies of 22 transition metals missed by 0.4 eV per atom on average, and a compound carries its elements' errors in proportion.", "In our tests the cohesive energies of Th to Cm missed by up to 1 eV per atom.", "The states at the Fermi level are averaged over about 0.1 eV.", "A label such as Co1 counts that element's sites, in the structure's order.", "The formation energy is relative to fcc Th, ferromagnetic fcc Co (lower in r²SCAN than its usual form) and grey Sn.", "r²SCAN puts the magnetic metals Cr, Fe and Co too low in energy beside many of their compounds, so one that has been made can seem unstable, most of all where that element is among its competing phases. In our tests, the formation energies of CoSb, Co₂P, Zr₂Co, HfCo₂, FeGe, FeSi and Cr₃Si lay about 0.1 to 0.2 eV per atom above measured ones, but those of Pt's alloys with Cr or Fe (CrPt₃, FePt, FePt₃ and Fe₃Pt) lay about as far below. r²SCAN puts grey tin, the reference for Sn, about 0.1 eV per atom too far below white tin, the metal (against the real difference in Mehl et al., arXiv:2010.07168). So a metal's formation energy can be about 0.1 eV too high for each Sn atom, as our fit to measured intermetallics also finds, with a wide scatter. That changes its energy above the hull only where elemental Sn is a competing phase.", "Thorium has no stable isotope, so this crystal is radioactive."], "values": {"formation_energy_eV_per_atom": -0.435, "energy_above_hull_meV_per_atom": 0, "cohesive_energy_eV_per_atom": 5.08, "band_gap_eV": 0.0, "states_at_fermi_level_per_eV_per_atom": 0.27, "unenhanced_sommerfeld_coefficient_mJ_per_K2_per_mol_of_atoms": 0.63, "density_g_per_cm3": 10.8, "volume_Å3_per_atom": 21.0, "magnetic_order": "none", "formation_energy_with_spin_orbit_eV_per_atom": -0.447, "band_gap_with_spin_orbit_eV": 0.0, "states_at_fermi_level_with_spin_orbit_per_eV_per_atom": 0.28, "dimensions_of_bonding": 3, "is_polar": false, "nearest_neighbours_Å": {"Co–Sn": 2.72, "Th–Co": 3.0}, "neighbours": {"Th": "5 Co (4 at 3.00 and 1 at 3.04 Å), 6 Sn (2 at 3.20 and 4 at 3.34 Å) and 4 Th at 3.83 Å", "Co1": "6 Sn at 2.72 Å and 3 Th at 3.04 Å", "Co2": "3 Sn at 2.81 Å and 6 Th at 3.00 Å", "Sn": "4 Co (2 at 2.72 and 2 at 2.81 Å), 2 Sn at 3.15 Å and 6 Th (2 at 3.20 and 4 at 3.34 Å)"}, "lowest_mixture_of_other_formulas": [{"formula": "ThSn", "space_group": "Pbcm", "share_of_atoms": 0.667, "formation_energy_eV_per_atom": -0.648, "structure_is_by_analogy": true}, {"formula": "Co", "share_of_atoms": 0.333}], "energy_above_that_mixture_meV_per_atom": -3}, "structure": {"cell": {"a": 7.339, "c": 4.053}, "sites": [["Th", "3f", 0.4142, 0, 0], ["Co", "1a", 0, 0, 0], ["Co", "2d", "1/3", "2/3", 0.5], ["Sn", "3g", 0.7523, 0, 0.5]], "relaxed_in": "r²SCAN", "before_relaxation": {"source": "a calculated one from the Materials Project", "space_group": "P-62m", "cell": {"a": 7.344, "c": 4.05}, "sites": [["Th", "3f", 0.4142, 0, 0], ["Co", "1a", 0, 0, 0], ["Co", "2d", "1/3", "2/3", 0.5], ["Sn", "3g", 0.7524, 0, 0.5]]}}, "notes_on_the_results": {"notes": ["Another structure of this formula, one built by analogy with a form of ThNiSn, in space group F-43m, lies 50 meV per atom above the crystal.", "The relaxed crystal is itself among the listed phases, one from the Materials Project, and the Materials Project or the COD lists a sample in its space group.", "No lower state came from starting with parallel spins."]}, "run_times": {"relaxation_and_ground_state": ["Our DFT code, r²SCAN single point, 5 runs (9 atoms): from 18 s (225 k-points, light settings) to 37 s (588 k-points) on 4 vCPUs (AMD EPYC), summing to 2.5 min.", "Our DFT code, r²SCAN relaxation (9 atoms, 225 k-points, 5 steps): 36 s on 4 vCPUs (AMD EPYC).", "Our DFT code, r²SCAN single point with band energies (9 atoms, 270 k-points, bands at 120 k-points): 14 s on 16 vCPUs (AMD EPYC).", "Our DFT code, r²SCAN single point with density of states (9 atoms, 112 k-points, 896-point k-mesh for the density of states): 27 s on 4 vCPUs (AMD EPYC).", "Our DFT code, r²SCAN+SOC single point with density of states (9 atoms, 112 k-points, 896-point k-mesh for the density of states): 41 s on 16 vCPUs (AMD EPYC).", "Together these used 29 vCPU-minutes."]}}